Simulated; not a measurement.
{"material": "amorphous BTaO₄ on GaN", "family": "amorphous insulators on GaN and silicon carbide", "design": {"channel": "GaN", "host": "Ta", "guest": "B", "share": 0.5, "nitrogen": 0}, "what": "one periodic stack of amorphous BTaO₄ and GaN(0001), with two interfaces", "formula": "Ga120Ta19B19H18N120O85", "method": "Quenched from the melt with the learned potential PET-MAD, and partly relaxed in r²SCAN with the channel's inner planes held. The barriers use this stack's line-up, HSE06 edges for the channel, and dielectric-dependent PBE0 edges for the vibrating glass. The channel is two mirrored halves, whose backs are capped with hydrogen and face each other across a gap.", "check_against_measurements": {"summary": "Barriers for holes were compared with 18 photoemission values from three groups, mostly of simple oxides on GaN. A change of insulator within one group's values was 0.63 eV off, against 1.03 eV for predicting no change, but among the metal oxides alone it was hardly better than predicting no change. Barriers for electrons failed the same check (1.6 eV off, no better than no change), and oxynitrides, the interface's own dipole and the other properties are unchecked.", "properties": {"barrier for holes": {"bar": "missed, with an error in a change of 0.63 eV, where 0.5 was allowed and predicting no change gives 1.03", "least_change_taken_as_resolved": "0.65 eV"}}, "failed": {"barrier for electrons": "an error in a change of 1.63 eV, against a bar of 0.50 and 1.60 for predicting no change"}}, "known_limit": "Against 12 measured cases on GaN and SiC, ten of this method's conduction edges were within about 0.8 eV, as often high as low. MgO's was about 3 eV too low, and that of an oxide of Al and Ti 1.5 eV too high. So a change in the barrier for electrons between insulators was no better than predicting none.", "caveats": ["By our own rule, a cell is partly crystallised if its cations' strongest Bragg peak is over half a perfect crystal's. Glassy ones have 0.15 to 0.4 of it, and some lie between.", "The hybrid's gaps of these glasses can miss those of real films by about 2 eV either way. Silica's is 9.9 eV against a measured 8.9 (Afanas'ev and Stesmans, 2000), and MgO's barriers on GaN are 2.3 eV for holes and 0.1 for electrons, against a measured 1.2 and 2.8 (Supardan and colleagues, 2019)."], "against_photoemission": "This very pair wasn't compared. In the check's Ta₂O₅ on GaN, the insulator's conduction edge over the channel's valence edge is 0.78 eV above one group's measured value, and the barrier for holes is 0.44 eV above one group's measured value. This design may miss by another amount.", "quench_ps": 13.8, "partly_crystallised": false, "strongest_bragg_peak_of_the_cations": 0.203, "barriers_ev": {"electrons": 2.323, "holes": 1.046}, "r2scan_gap_at_one_k_point_ev": 2.127, "largest_force_left_ev_angstrom": 0.155, "structure_from_learned_potential": {"lattice_angstrom": [[9.567, 5.524, 0.0], [-9.567, 5.524, 0.0], [0.0, 0.0, 46.567]], "sites_fractional": [["Ga", 0.0037, 0.5027, 0.6015], ["Ga", 0.174, 0.8403, 0.6023], ["Ga", 0.0063, 0.0053, 0.6014], ["Ga", 0.1684, 0.3339, 0.6028], ["Ga", 0.3308, 0.6659, 0.6003], ["Ga", 0.3357, 0.1641, 0.5989], ["Ga", 0.4884, 0.4883, 0.6042], ["Ga", 0.6793, 0.8251, 0.6015], ["Ga", 0.5068, 0.0045, 0.5995], ["Ga", 0.673, 0.3359, 0.6046], ["Ga", 0.8277, 0.6732, 0.6007], ["Ga", 0.8375, 0.1683, 0.6025], ["N", 0.1669, 0.6716, 0.5878], ["N", 0.3379, 0.9978, 0.5863], ["N", 0.1686, 0.169, 0.5873], ["N", 0.3317, 0.5012, 0.5882], ["N", 0.508, 0.8318, 0.5907], ["N", 0.5058, 0.3319, 0.5892], ["N", 0.653, 0.6515, 0.587], ["N", 0.8348, 0.9999, 0.589], ["N", 0.6734, 0.1717, 0.5885], ["N", 0.8363, 0.507, 0.5901], ["N", 0.0039, 0.8341, 0.5888], ["N", 0.0023, 0.3346, 0.5886], ["Ga", 0.1662, 0.6676, 0.5462], ["Ga", 0.3332, 0.9992, 0.5454], ["Ga", 0.1665, 0.1673, 0.5461], ["Ga", 0.3334, 0.4996, 0.5467], ["Ga", 0.5012, 0.8327, 0.547], ["Ga", 0.502, 0.3342, 0.5471], ["Ga", 0.664, 0.664, 0.5459], ["Ga", 0.8336, 0.0005, 0.5467], ["Ga", 0.6682, 0.1685, 0.5467], ["Ga", 0.8334, 0.5007, 0.5473], ["Ga", 0.0012, 0.8334, 0.5467], ["Ga", 0.0009, 0.3334, 0.5468], ["N", 0.0, 0.5, 0.533], ["N", 0.1667, 0.8333, 0.533], ["N", 0.0, 0.0, 0.533], ["N", 0.1667, 0.3333, 0.533], ["N", 0.3333, 0.6667, 0.533], ["N", 0.3333, 0.1667, 0.533], ["N", 0.5, 0.5, 0.533], ["N", 0.6667, 0.8333, 0.533], ["N", 0.5, 0.0, 0.533], ["N", 0.6667, 0.3333, 0.533], ["N", 0.8333, 0.6667, 0.533], ["N", 0.8333, 0.1667, 0.533], ["Ga", 0.0, 0.5, 0.491], ["Ga", 0.1667, 0.8333, 0.491], ["Ga", 0.0, 0.0, 0.491], ["Ga", 0.1667, 0.3333, 0.491], ["Ga", 0.3333, 0.6667, 0.491], ["Ga", 0.3333, 0.1667, 0.491], ["Ga", 0.5, 0.5, 0.491], ["Ga", 0.6667, 0.8333, 0.491], ["Ga", 0.5, 0.0, 0.491], ["Ga", 0.6667, 0.3333, 0.491], ["Ga", 0.8333, 0.6667, 0.491], ["Ga", 0.8333, 0.1667, 0.491], ["N", 0.1667, 0.6667, 0.4772], ["N", 0.3333, 1.0, 0.4772], ["N", 0.1667, 0.1667, 0.4772], ["N", 0.3333, 0.5, 0.4772], ["N", 0.5, 0.8333, 0.4772], ["N", 0.5, 0.3333, 0.4772], ["N", 0.6667, 0.6667, 0.4772], ["N", 0.8333, 1.0, 0.4772], ["N", 0.6667, 0.1667, 0.4772], ["N", 0.8333, 0.5, 0.4772], ["N", 0.0, 0.8333, 0.4772], ["N", 1.0, 0.3333, 0.4772], ["Ga", 0.1667, 0.6667, 0.4352], ["Ga", 0.3333, 1.0, 0.4352], ["Ga", 0.1667, 0.1667, 0.4352], ["Ga", 0.3333, 0.5, 0.4352], ["Ga", 0.5, 0.8333, 0.4352], ["Ga", 0.5, 0.3333, 0.4352], ["Ga", 0.6667, 0.6667, 0.4352], ["Ga", 0.8333, 1.0, 0.4352], ["Ga", 0.6667, 0.1667, 0.4352], ["Ga", 0.8333, 0.5, 0.4352], ["Ga", 0.0, 0.8333, 0.4352], ["Ga", 1.0, 0.3333, 0.4352], ["N", 0.0, 0.5, 0.4215], ["N", 0.1667, 0.8333, 0.4215], ["N", 0.0, 0.0, 0.4215], ["N", 0.1667, 0.3333, 0.4215], ["N", 0.3333, 0.6667, 0.4215], ["N", 0.3333, 0.1667, 0.4215], ["N", 0.5, 0.5, 0.4215], ["N", 0.6667, 0.8333, 0.4215], ["N", 0.5, 0.0, 0.4215], ["N", 0.6667, 0.3333, 0.4215], ["N", 0.8333, 0.6667, 0.4215], ["N", 0.8333, 0.1667, 0.4215], ["Ga", 0.0, 0.5, 0.3794], ["Ga", 0.1667, 0.8333, 0.3794], ["Ga", 0.0, 0.0, 0.3794], ["Ga", 0.1667, 0.3333, 0.3794], ["Ga", 0.3333, 0.6667, 0.3794], ["Ga", 0.3333, 0.1667, 0.3794], ["Ga", 0.5, 0.5, 0.3794], ["Ga", 0.6667, 0.8333, 0.3794], ["Ga", 0.5, 0.0, 0.3794], ["Ga", 0.6667, 0.3333, 0.3794], ["Ga", 0.8333, 0.6667, 0.3794], ["Ga", 0.8333, 0.1667, 0.3794], ["N", 0.1667, 0.6667, 0.3657], ["N", 0.3333, 1.0, 0.3657], ["N", 0.1667, 0.1667, 0.3657], ["N", 0.3333, 0.5, 0.3657], ["N", 0.5, 0.8333, 0.3657], ["N", 0.5, 0.3333, 0.3657], ["N", 0.6667, 0.6667, 0.3657], ["N", 0.8333, 1.0, 0.3657], ["N", 0.6667, 0.1667, 0.3657], ["N", 0.8333, 0.5, 0.3657], ["N", 0.0, 0.8333, 0.3657], ["N", 1.0, 0.3333, 0.3657], ["H", 0.3333, 1.0, 0.3438], ["H", 0.1667, 0.1667, 0.3438], ["H", 0.3333, 0.5, 0.3438], ["H", 0.5, 0.8333, 0.3438], ["H", 0.6667, 0.6667, 0.3438], ["H", 0.6667, 0.1667, 0.3438], ["H", 0.8333, 0.5, 0.3438], ["H", 0.0, 0.8333, 0.3438], ["H", 1.0, 0.3333, 0.3438], ["Ga", 0.9818, 0.4891, 0.0035], ["Ga", 0.1569, 0.8227, 0.0004], ["Ga", 0.0018, 0.0073, 0.9986], ["Ga", 0.1637, 0.3512, 0.9976], ["Ga", 0.3342, 0.6692, 0.9995], ["Ga", 0.3273, 0.1649, 0.002], ["Ga", 0.4998, 0.4987, 0.9997], ["Ga", 0.6627, 0.8318, 0.9973], ["Ga", 0.4915, 0.9972, 0.0026], ["Ga", 0.6579, 0.3333, 0.0017], ["Ga", 0.8317, 0.6693, 0.001], ["Ga", 0.8256, 0.1617, 0.0011], ["N", 0.1605, 0.6567, 0.0143], ["N", 0.3216, 0.9929, 0.0148], ["N", 0.1649, 0.179, 0.0123], ["N", 0.3364, 0.5051, 0.0129], ["N", 0.4987, 0.8333, 0.0138], ["N", 0.493, 0.3313, 0.015], ["N", 0.6632, 0.6676, 0.0133], ["N", 0.8294, 0.9962, 0.0126], ["N", 0.659, 0.165, 0.0144], ["N", 0.8232, 0.4999, 0.0156], ["N", 0.9989, 0.8382, 0.0134], ["N", 0.9916, 0.3275, 0.0146], ["Ga", 0.1669, 0.6657, 0.056], ["Ga", 0.3315, 0.9988, 0.0563], ["Ga", 0.1661, 0.1688, 0.0549], ["Ga", 0.3338, 0.5005, 0.0552], ["Ga", 0.5004, 0.8327, 0.0556], ["Ga", 0.4993, 0.3335, 0.0563], ["Ga", 0.6659, 0.667, 0.0552], ["Ga", 0.8325, 0.9985, 0.055], ["Ga", 0.6659, 0.1666, 0.0561], ["Ga", 0.8319, 0.5003, 0.0568], ["Ga", 0.0003, 0.8345, 0.0555], ["Ga", 0.9998, 0.3321, 0.0562], ["N", 0.0, 0.5, 0.0695], ["N", 0.1667, 0.8333, 0.0695], ["N", 0.0, 0.0, 0.0695], ["N", 0.1667, 0.3333, 0.0695], ["N", 0.3333, 0.6667, 0.0695], ["N", 0.3333, 0.1667, 0.0695], ["N", 0.5, 0.5, 0.0695], ["N", 0.6667, 0.8333, 0.0695], ["N", 0.5, 0.0, 0.0695], ["N", 0.6667, 0.3333, 0.0695], ["N", 0.8333, 0.6667, 0.0695], ["N", 0.8333, 0.1667, 0.0695], ["Ga", 0.0, 0.5, 0.1115], ["Ga", 0.1667, 0.8333, 0.1115], ["Ga", 0.0, 0.0, 0.1115], ["Ga", 0.1667, 0.3333, 0.1115], ["Ga", 0.3333, 0.6667, 0.1115], ["Ga", 0.3333, 0.1667, 0.1115], ["Ga", 0.5, 0.5, 0.1115], ["Ga", 0.6667, 0.8333, 0.1115], ["Ga", 0.5, 0.0, 0.1115], ["Ga", 0.6667, 0.3333, 0.1115], ["Ga", 0.8333, 0.6667, 0.1115], ["Ga", 0.8333, 0.1667, 0.1115], ["N", 0.1667, 0.6667, 0.1253], ["N", 0.3333, 1.0, 0.1253], ["N", 0.1667, 0.1667, 0.1253], ["N", 0.3333, 0.5, 0.1253], ["N", 0.5, 0.8333, 0.1253], ["N", 0.5, 0.3333, 0.1253], ["N", 0.6667, 0.6667, 0.1253], ["N", 0.8333, 1.0, 0.1253], ["N", 0.6667, 0.1667, 0.1253], ["N", 0.8333, 0.5, 0.1253], ["N", 0.0, 0.8333, 0.1253], ["N", 1.0, 0.3333, 0.1253], ["Ga", 0.1667, 0.6667, 0.1673], ["Ga", 0.3333, 1.0, 0.1673], ["Ga", 0.1667, 0.1667, 0.1673], ["Ga", 0.3333, 0.5, 0.1673], ["Ga", 0.5, 0.8333, 0.1673], ["Ga", 0.5, 0.3333, 0.1673], ["Ga", 0.6667, 0.6667, 0.1673], ["Ga", 0.8333, 1.0, 0.1673], ["Ga", 0.6667, 0.1667, 0.1673], ["Ga", 0.8333, 0.5, 0.1673], ["Ga", 0.0, 0.8333, 0.1673], ["Ga", 1.0, 0.3333, 0.1673], ["N", 0.0, 0.5, 0.1811], ["N", 0.1667, 0.8333, 0.1811], ["N", 0.0, 0.0, 0.1811], ["N", 0.1667, 0.3333, 0.1811], ["N", 0.3333, 0.6667, 0.1811], ["N", 0.3333, 0.1667, 0.1811], ["N", 0.5, 0.5, 0.1811], ["N", 0.6667, 0.8333, 0.1811], ["N", 0.5, 0.0, 0.1811], ["N", 0.6667, 0.3333, 0.1811], ["N", 0.8333, 0.6667, 0.1811], ["N", 0.8333, 0.1667, 0.1811], ["Ga", 0.0, 0.5, 0.2231], ["Ga", 0.1667, 0.8333, 0.2231], ["Ga", 0.0, 0.0, 0.2231], ["Ga", 0.1667, 0.3333, 0.2231], ["Ga", 0.3333, 0.6667, 0.2231], ["Ga", 0.3333, 0.1667, 0.2231], ["Ga", 0.5, 0.5, 0.2231], ["Ga", 0.6667, 0.8333, 0.2231], ["Ga", 0.5, 0.0, 0.2231], ["Ga", 0.6667, 0.3333, 0.2231], ["Ga", 0.8333, 0.6667, 0.2231], ["Ga", 0.8333, 0.1667, 0.2231], ["N", 0.1667, 0.6667, 0.2368], ["N", 0.3333, 1.0, 0.2368], ["N", 0.1667, 0.1667, 0.2368], ["N", 0.3333, 0.5, 0.2368], ["N", 0.5, 0.8333, 0.2368], ["N", 0.5, 0.3333, 0.2368], ["N", 0.6667, 0.6667, 0.2368], ["N", 0.8333, 1.0, 0.2368], ["N", 0.6667, 0.1667, 0.2368], ["N", 0.8333, 0.5, 0.2368], ["N", 0.0, 0.8333, 0.2368], ["N", 1.0, 0.3333, 0.2368], ["H", 0.3333, 1.0, 0.2587], ["H", 0.1667, 0.1667, 0.2587], ["H", 0.3333, 0.5, 0.2587], ["H", 0.5, 0.8333, 0.2587], ["H", 0.6667, 0.6667, 0.2587], ["H", 0.6667, 0.1667, 0.2587], ["H", 0.8333, 0.5, 0.2587], ["H", 0.0, 0.8333, 0.2587], ["H", 1.0, 0.3333, 0.2587], ["O", 0.3827, 0.5156, 0.8457], ["O", 0.2191, 0.8848, 0.6436], ["Ta", 0.5681, 0.4503, 0.9265], ["O", 0.3862, 0.5626, 0.7607], ["O", 0.6835, 0.1611, 0.6905], ["Ta", 0.5582, 0.0947, 0.7271], ["B", 0.6691, 0.4478, 0.7888], ["O", 0.1071, 0.6357, 0.9102], ["O", 0.2176, 0.4615, 0.8069], ["O", 0.1642, 0.5101, 0.7284], ["Ta", 0.9906, 0.0084, 0.9206], ["O", 0.5393, 0.8237, 0.6666], ["O", 0.0685, 0.184, 0.9035], ["O", 0.1648, 0.6922, 0.8349], ["Ta", 0.8211, 0.291, 0.6675], ["Ta", 0.1315, 0.818, 0.8999], ["B", 0.123, 0.0578, 0.8202], ["B", 0.099, 0.5012, 0.7037], ["O", 0.5687, 0.7757, 0.9086], ["O", 0.0334, 0.5021, 0.6409], ["O", 0.786, 0.7702, 0.632], ["O", 0.1678, 0.4536, 0.9641], ["O", 0.9224, 0.4414, 0.8159], ["O", 0.5841, 0.1247, 0.9212], ["O", 0.4042, 0.942, 0.6971], ["O", 0.3382, 0.1395, 0.9636], ["B", 0.9056, 0.851, 0.6488], ["O", 0.7299, 0.3532, 0.6428], ["Ta", 0.8573, 0.8135, 0.8476], ["O", 0.9868, 0.3859, 0.7686], ["O", 0.354, 0.9024, 0.8032], ["O", 0.7452, 0.8844, 0.8302], ["Ta", 0.7494, 0.0575, 0.8344], ["O", 0.705, 0.2262, 0.7481], ["B", 0.2396, 0.0201, 0.6528], ["O", 0.8544, 0.1826, 0.6421], ["O", 0.4501, 0.2594, 0.9125], ["O", 0.4996, 0.4717, 0.9608], ["O", 0.7362, 0.7522, 0.7549], ["O", 0.9507, 0.1424, 0.8241], ["O", 0.5822, 0.4532, 0.7279], ["B", 0.8934, 0.8178, 0.6981], ["O", 0.5543, 0.9934, 0.8441], ["Ta", 0.9703, 0.5913, 0.8393], ["B", 0.1568, 0.5851, 0.654], ["B", 0.8374, 0.6997, 0.9353], ["O", 0.1897, 0.8921, 0.7685], ["O", 0.838, 0.1441, 0.8691], ["O", 0.6684, 0.6752, 0.8625], ["O", 0.1945, 0.0092, 0.9143], ["Ta", 0.5002, 0.6415, 0.8767], ["O", 0.976, 0.8969, 0.7681], ["O", 0.1215, 0.7479, 0.9633], ["O", 0.4459, 0.4404, 0.642], ["Ta", 0.3904, 0.8679, 0.6622], ["O", 0.5848, 0.5063, 0.7872], ["O", 0.5419, 0.6579, 0.7132], ["O", 0.3089, 0.133, 0.6366], ["O", 0.8281, 0.662, 0.9627], ["B", 0.8356, 0.4167, 0.8965], ["O", 0.4029, 0.7379, 0.8632], ["O", 0.275, 0.9147, 0.8705], ["O", 0.4829, 0.2116, 0.7154], ["O", 0.7836, 0.4918, 0.7709], ["B", 0.251, 0.4576, 0.8354], ["Ta", 0.8008, 0.3289, 0.784], ["B", 0.1128, 0.9512, 0.7766], ["Ta", 0.0358, 0.1929, 0.861], ["O", 0.8919, 0.3467, 0.9107], ["O", 0.1709, 0.1521, 0.8422], ["O", 0.5011, 0.0142, 0.639], ["O", 0.1478, 0.2649, 0.7573], ["O", 0.0001, 0.7526, 0.8703], ["O", 0.4566, 0.4916, 0.9025], ["O", 0.9266, 0.7861, 0.6722], ["Ta", 0.5589, 0.5788, 0.7527], ["O", 0.3276, 0.8776, 0.9228], ["O", 0.7242, 0.4101, 0.9111], ["O", 0.8027, 0.1648, 0.9623], ["O", 0.6445, 0.3278, 0.962], ["O", 0.0028, 0.9791, 0.6402], ["O", 0.9351, 0.4662, 0.9633], ["Ta", 0.3592, 0.8566, 0.8432], ["O", 0.1792, 0.074, 0.793], ["O", 0.2831, 0.6769, 0.6394], ["O", 0.6136, 0.9465, 0.728], ["O", 0.8554, 0.6583, 0.8254], ["B", 0.3256, 0.9337, 0.777], ["O", 0.9178, 0.7768, 0.7235], ["Ta", 0.1759, 0.4396, 0.7668], ["O", 0.1946, 0.3358, 0.6412], ["B", 0.8776, 0.8065, 0.7498], ["O", 0.1783, 0.6048, 0.6829], ["O", 0.3329, 0.7175, 0.9583], ["O", 0.94, 0.955, 0.8763], ["B", 0.4782, 0.3177, 0.7285], ["O", 0.723, 0.6374, 0.9182], ["O", 0.4496, 0.9715, 0.9634], ["B", 0.6604, 0.837, 0.931], ["Ta", 0.6325, 0.8357, 0.7014], ["O", 0.8229, 0.8943, 0.6965], ["O", 0.7379, 0.1508, 0.8015], ["O", 0.3004, 0.2872, 0.68], ["B", 0.3156, 0.3526, 0.6534], ["O", 0.7985, 0.9363, 0.9244], ["O", 0.8814, 0.476, 0.8709], ["O", 0.9641, 0.8048, 0.9231], ["O", 0.6403, 0.3316, 0.804], ["B", 0.2277, 0.1568, 0.6916], ["Ta", 0.7444, 0.2613, 0.9389], ["B", 0.2266, 0.2298, 0.7403], ["O", 0.1662, 0.1402, 0.7182], ["B", 0.3726, 0.8501, 0.9485], ["O", 0.026, 0.038, 0.9599], ["Ta", 0.3902, 0.0898, 0.9308], ["Ta", 0.1155, 0.5835, 0.9487], ["O", 0.968, 0.3976, 0.6951], ["O", 0.0139, 0.9253, 0.8243], ["O", 0.205, 0.0327, 0.6802], ["O", 0.6219, 0.8065, 0.959], ["O", 0.4293, 0.0029, 0.7572], ["O", 0.3665, 0.2977, 0.7455], ["O", 0.1406, 0.3869, 0.8547]]}, "structure_after_r2scan": {"lattice_angstrom": [[9.567, 5.524, 0.0], [-9.567, 5.524, 0.0], [0.0, 0.0, 46.567]], "sites_fractional": [["Ga", 0.0062, 0.5044, 0.6018], ["Ga", 0.1764, 0.8422, 0.603], ["Ga", 0.0082, 0.0065, 0.6015], ["Ga", 0.1707, 0.3348, 0.6035], ["Ga", 0.3333, 0.6672, 0.6005], ["Ga", 0.3376, 0.1652, 0.5995], ["Ga", 0.4913, 0.4901, 0.6042], ["Ga", 0.6809, 0.8266, 0.6018], ["Ga", 0.5084, 0.0054, 0.6002], ["Ga", 0.6754, 0.3379, 0.6051], ["Ga", 0.8297, 0.6741, 0.6008], ["Ga", 0.8395, 0.1702, 0.6033], ["N", 0.1694, 0.6735, 0.588], ["N", 0.3399, 0.9991, 0.5866], ["N", 0.171, 0.1705, 0.5875], ["N", 0.3335, 0.5022, 0.5883], ["N", 0.5098, 0.8331, 0.5906], ["N", 0.5077, 0.333, 0.5893], ["N", 0.6555, 0.6535, 0.5871], ["N", 0.8366, 0.0017, 0.5892], ["N", 0.6753, 0.173, 0.589], ["N", 0.8388, 0.5081, 0.5901], ["N", 0.0062, 0.8353, 0.5887], ["N", 0.0047, 0.3361, 0.5889], ["Ga", 0.1664, 0.668, 0.5465], ["Ga", 0.3334, 0.9994, 0.5458], ["Ga", 0.1669, 0.1677, 0.5463], ["Ga", 0.3334, 0.4996, 0.5468], ["Ga", 0.5015, 0.8331, 0.5472], ["Ga", 0.5022, 0.3342, 0.5473], ["Ga", 0.6641, 0.6641, 0.546], ["Ga", 0.8338, 0.0009, 0.5469], ["Ga", 0.6685, 0.1687, 0.5471], ["Ga", 0.8337, 0.5008, 0.5474], ["Ga", 0.0016, 0.8336, 0.5468], ["Ga", 0.0012, 0.3335, 0.5471], ["N", 0.0, 0.5, 0.533], ["N", 0.1667, 0.8333, 0.533], ["N", 0.0, 0.0, 0.533], ["N", 0.1667, 0.3333, 0.533], ["N", 0.3333, 0.6667, 0.533], ["N", 0.3333, 0.1667, 0.533], ["N", 0.5, 0.5, 0.533], ["N", 0.6667, 0.8333, 0.533], ["N", 0.5, 0.0, 0.533], ["N", 0.6667, 0.3333, 0.533], ["N", 0.8333, 0.6667, 0.533], ["N", 0.8333, 0.1667, 0.533], ["Ga", 0.0, 0.5, 0.491], ["Ga", 0.1667, 0.8333, 0.491], ["Ga", 0.0, 0.0, 0.491], ["Ga", 0.1667, 0.3333, 0.491], ["Ga", 0.3333, 0.6667, 0.491], ["Ga", 0.3333, 0.1667, 0.491], ["Ga", 0.5, 0.5, 0.491], ["Ga", 0.6667, 0.8333, 0.491], ["Ga", 0.5, 0.0, 0.491], ["Ga", 0.6667, 0.3333, 0.491], ["Ga", 0.8333, 0.6667, 0.491], ["Ga", 0.8333, 0.1667, 0.491], ["N", 0.1667, 0.6667, 0.4772], ["N", 0.3333, 1.0, 0.4772], ["N", 0.1667, 0.1667, 0.4772], ["N", 0.3333, 0.5, 0.4772], ["N", 0.5, 0.8333, 0.4772], ["N", 0.5, 0.3333, 0.4772], ["N", 0.6667, 0.6667, 0.4772], ["N", 0.8333, 1.0, 0.4772], ["N", 0.6667, 0.1667, 0.4772], ["N", 0.8333, 0.5, 0.4772], ["N", 0.0, 0.8333, 0.4772], ["N", 1.0, 0.3333, 0.4772], ["Ga", 0.1667, 0.6667, 0.4352], ["Ga", 0.3333, 1.0, 0.4352], ["Ga", 0.1667, 0.1667, 0.4352], ["Ga", 0.3333, 0.5, 0.4352], ["Ga", 0.5, 0.8333, 0.4352], ["Ga", 0.5, 0.3333, 0.4352], ["Ga", 0.6667, 0.6667, 0.4352], ["Ga", 0.8333, 1.0, 0.4352], ["Ga", 0.6667, 0.1667, 0.4352], ["Ga", 0.8333, 0.5, 0.4352], ["Ga", 0.0, 0.8333, 0.4352], ["Ga", 1.0, 0.3333, 0.4352], ["N", 0.0, 0.5, 0.4215], ["N", 0.1667, 0.8333, 0.4215], ["N", 0.0, 0.0, 0.4215], ["N", 0.1667, 0.3333, 0.4215], ["N", 0.3333, 0.6667, 0.4215], ["N", 0.3333, 0.1667, 0.4215], ["N", 0.5, 0.5, 0.4215], ["N", 0.6667, 0.8333, 0.4215], ["N", 0.5, 0.0, 0.4215], ["N", 0.6667, 0.3333, 0.4215], ["N", 0.8333, 0.6667, 0.4215], ["N", 0.8333, 0.1667, 0.4215], ["Ga", 0.0, 0.5, 0.3794], ["Ga", 0.1667, 0.8333, 0.3794], ["Ga", 0.0, 0.0, 0.3794], ["Ga", 0.1667, 0.3333, 0.3794], ["Ga", 0.3333, 0.6667, 0.3794], ["Ga", 0.3333, 0.1667, 0.3794], ["Ga", 0.5, 0.5, 0.3794], ["Ga", 0.6667, 0.8333, 0.3794], ["Ga", 0.5, 0.0, 0.3794], ["Ga", 0.6667, 0.3333, 0.3794], ["Ga", 0.8333, 0.6667, 0.3794], ["Ga", 0.8333, 0.1667, 0.3794], ["N", 0.1667, 0.6667, 0.3657], ["N", 0.3333, 1.0, 0.3657], ["N", 0.1667, 0.1667, 0.3657], ["N", 0.3333, 0.5, 0.3657], ["N", 0.5, 0.8333, 0.3657], ["N", 0.5, 0.3333, 0.3657], ["N", 0.6667, 0.6667, 0.3657], ["N", 0.8333, 1.0, 0.3657], ["N", 0.6667, 0.1667, 0.3657], ["N", 0.8333, 0.5, 0.3657], ["N", 0.0, 0.8333, 0.3657], ["N", 1.0, 0.3333, 0.3657], ["H", 0.3333, 1.0, 0.3438], ["H", 0.1667, 0.1667, 0.3438], ["H", 0.3333, 0.5, 0.3438], ["H", 0.5, 0.8333, 0.3438], ["H", 0.6667, 0.6667, 0.3438], ["H", 0.6667, 0.1667, 0.3438], ["H", 0.8333, 0.5, 0.3438], ["H", 0.0, 0.8333, 0.3438], ["H", 1.0, 0.3333, 0.3438], ["Ga", 0.9841, 0.4898, 0.0029], ["Ga", 0.1579, 0.8219, 0.0004], ["Ga", 0.0029, 0.0057, 0.998], ["Ga", 0.1651, 0.35, 0.9977], ["Ga", 0.3353, 0.6681, 0.9994], ["Ga", 0.3287, 0.1638, 0.0018], ["Ga", 0.501, 0.4975, 0.9995], ["Ga", 0.6643, 0.8316, 0.9975], ["Ga", 0.4928, 0.9966, 0.0026], ["Ga", 0.6599, 0.3323, 0.0017], ["Ga", 0.8324, 0.669, 0.0013], ["Ga", 0.8273, 0.1616, 0.0013], ["N", 0.1622, 0.6564, 0.0144], ["N", 0.323, 0.9922, 0.0148], ["N", 0.166, 0.1775, 0.012], ["N", 0.3382, 0.5043, 0.013], ["N", 0.5001, 0.8326, 0.0138], ["N", 0.4945, 0.3305, 0.0149], ["N", 0.664, 0.6669, 0.0133], ["N", 0.8315, 0.996, 0.0126], ["N", 0.6604, 0.1643, 0.0145], ["N", 0.825, 0.4997, 0.0154], ["N", 0.0006, 0.8382, 0.0136], ["N", 0.9932, 0.328, 0.0146], ["Ga", 0.167, 0.6656, 0.0559], ["Ga", 0.3315, 0.9987, 0.0562], ["Ga", 0.166, 0.1687, 0.0547], ["Ga", 0.3341, 0.5005, 0.0551], ["Ga", 0.5004, 0.8326, 0.0556], ["Ga", 0.4994, 0.3334, 0.0561], ["Ga", 0.6659, 0.6669, 0.0552], ["Ga", 0.833, 0.9985, 0.0549], ["Ga", 0.666, 0.1666, 0.0561], ["Ga", 0.8321, 0.5003, 0.0566], ["Ga", 0.0007, 0.8348, 0.0554], ["Ga", 0.9999, 0.3324, 0.056], ["N", 0.0, 0.5, 0.0695], ["N", 0.1667, 0.8333, 0.0695], ["N", 0.0, 0.0, 0.0695], ["N", 0.1667, 0.3333, 0.0695], ["N", 0.3333, 0.6667, 0.0695], ["N", 0.3333, 0.1667, 0.0695], ["N", 0.5, 0.5, 0.0695], ["N", 0.6667, 0.8333, 0.0695], ["N", 0.5, 0.0, 0.0695], ["N", 0.6667, 0.3333, 0.0695], ["N", 0.8333, 0.6667, 0.0695], ["N", 0.8333, 0.1667, 0.0695], ["Ga", 0.0, 0.5, 0.1115], ["Ga", 0.1667, 0.8333, 0.1115], ["Ga", 0.0, 0.0, 0.1115], ["Ga", 0.1667, 0.3333, 0.1115], ["Ga", 0.3333, 0.6667, 0.1115], ["Ga", 0.3333, 0.1667, 0.1115], ["Ga", 0.5, 0.5, 0.1115], ["Ga", 0.6667, 0.8333, 0.1115], ["Ga", 0.5, 0.0, 0.1115], ["Ga", 0.6667, 0.3333, 0.1115], ["Ga", 0.8333, 0.6667, 0.1115], ["Ga", 0.8333, 0.1667, 0.1115], ["N", 0.1667, 0.6667, 0.1253], ["N", 0.3333, 1.0, 0.1253], ["N", 0.1667, 0.1667, 0.1253], ["N", 0.3333, 0.5, 0.1253], ["N", 0.5, 0.8333, 0.1253], ["N", 0.5, 0.3333, 0.1253], ["N", 0.6667, 0.6667, 0.1253], ["N", 0.8333, 1.0, 0.1253], ["N", 0.6667, 0.1667, 0.1253], ["N", 0.8333, 0.5, 0.1253], ["N", 0.0, 0.8333, 0.1253], ["N", 1.0, 0.3333, 0.1253], ["Ga", 0.1667, 0.6667, 0.1673], ["Ga", 0.3333, 1.0, 0.1673], ["Ga", 0.1667, 0.1667, 0.1673], ["Ga", 0.3333, 0.5, 0.1673], ["Ga", 0.5, 0.8333, 0.1673], ["Ga", 0.5, 0.3333, 0.1673], ["Ga", 0.6667, 0.6667, 0.1673], ["Ga", 0.8333, 1.0, 0.1673], ["Ga", 0.6667, 0.1667, 0.1673], ["Ga", 0.8333, 0.5, 0.1673], ["Ga", 0.0, 0.8333, 0.1673], ["Ga", 1.0, 0.3333, 0.1673], ["N", 0.0, 0.5, 0.1811], ["N", 0.1667, 0.8333, 0.1811], ["N", 0.0, 0.0, 0.1811], ["N", 0.1667, 0.3333, 0.1811], ["N", 0.3333, 0.6667, 0.1811], ["N", 0.3333, 0.1667, 0.1811], ["N", 0.5, 0.5, 0.1811], ["N", 0.6667, 0.8333, 0.1811], ["N", 0.5, 0.0, 0.1811], ["N", 0.6667, 0.3333, 0.1811], ["N", 0.8333, 0.6667, 0.1811], ["N", 0.8333, 0.1667, 0.1811], ["Ga", 0.0, 0.5, 0.2231], ["Ga", 0.1667, 0.8333, 0.2231], ["Ga", 0.0, 0.0, 0.2231], ["Ga", 0.1667, 0.3333, 0.2231], ["Ga", 0.3333, 0.6667, 0.2231], ["Ga", 0.3333, 0.1667, 0.2231], ["Ga", 0.5, 0.5, 0.2231], ["Ga", 0.6667, 0.8333, 0.2231], ["Ga", 0.5, 0.0, 0.2231], ["Ga", 0.6667, 0.3333, 0.2231], ["Ga", 0.8333, 0.6667, 0.2231], ["Ga", 0.8333, 0.1667, 0.2231], ["N", 0.1667, 0.6667, 0.2368], ["N", 0.3333, 1.0, 0.2368], ["N", 0.1667, 0.1667, 0.2368], ["N", 0.3333, 0.5, 0.2368], ["N", 0.5, 0.8333, 0.2368], ["N", 0.5, 0.3333, 0.2368], ["N", 0.6667, 0.6667, 0.2368], ["N", 0.8333, 1.0, 0.2368], ["N", 0.6667, 0.1667, 0.2368], ["N", 0.8333, 0.5, 0.2368], ["N", 0.0, 0.8333, 0.2368], ["N", 1.0, 0.3333, 0.2368], ["H", 0.3333, 1.0, 0.2587], ["H", 0.1667, 0.1667, 0.2587], ["H", 0.3333, 0.5, 0.2587], ["H", 0.5, 0.8333, 0.2587], ["H", 0.6667, 0.6667, 0.2587], ["H", 0.6667, 0.1667, 0.2587], ["H", 0.8333, 0.5, 0.2587], ["H", 0.0, 0.8333, 0.2587], ["H", 1.0, 0.3333, 0.2587], ["O", 0.395, 0.5205, 0.8449], ["O", 0.2225, 0.8876, 0.6443], ["Ta", 0.5709, 0.4508, 0.9256], ["O", 0.4008, 0.5834, 0.7629], ["O", 0.6947, 0.176, 0.691], ["Ta", 0.5631, 0.1011, 0.727], ["B", 0.7011, 0.4758, 0.7865], ["O", 0.113, 0.6363, 0.9093], ["O", 0.225, 0.4685, 0.8073], ["O", 0.1787, 0.5297, 0.7283], ["Ta", 0.9963, 0.0071, 0.9196], ["O", 0.5464, 0.8319, 0.6703], ["O", 0.0734, 0.183, 0.9026], ["O", 0.1721, 0.6891, 0.8348], ["Ta", 0.8313, 0.3032, 0.6678], ["Ta", 0.14, 0.8186, 0.8985], ["B", 0.1336, 0.0603, 0.8187], ["B", 0.1086, 0.517, 0.704], ["O", 0.5712, 0.7752, 0.909], ["O", 0.0393, 0.5083, 0.6413], ["O", 0.7901, 0.7715, 0.632], ["O", 0.1723, 0.4561, 0.9646], ["O", 0.9276, 0.4348, 0.817], ["O", 0.5881, 0.1236, 0.9211], ["O", 0.4087, 0.9543, 0.6971], ["O", 0.3402, 0.1371, 0.9635], ["B", 0.9113, 0.8512, 0.6483], ["O", 0.736, 0.3611, 0.6431], ["Ta", 0.8696, 0.8158, 0.8452], ["O", 1.0, 0.3968, 0.7681], ["O", 0.349, 0.9064, 0.8024], ["O", 0.7616, 0.8838, 0.826], ["Ta", 0.7621, 0.0567, 0.8312], ["O", 0.7096, 0.2325, 0.7481], ["B", 0.2427, 0.0225, 0.6535], ["O", 0.8603, 0.1904, 0.6427], ["O", 0.4527, 0.2588, 0.9127], ["O", 0.5057, 0.4716, 0.9604], ["O", 0.7365, 0.7713, 0.7469], ["O", 0.9638, 0.1392, 0.8221], ["O", 0.6251, 0.4786, 0.7253], ["B", 0.9022, 0.8188, 0.6959], ["O", 0.5637, 0.978, 0.8405], ["Ta", 0.9764, 0.5882, 0.8392], ["B", 0.1631, 0.5944, 0.6541], ["B", 0.8473, 0.7032, 0.9355], ["O", 0.1889, 0.9001, 0.767], ["O", 0.8456, 0.1423, 0.8663], ["O", 0.6829, 0.6889, 0.8635], ["O", 0.2007, 0.0082, 0.9135], ["Ta", 0.5094, 0.6475, 0.8761], ["O", 0.9697, 0.8989, 0.7674], ["O", 0.1283, 0.7469, 0.9633], ["O", 0.4514, 0.4451, 0.642], ["Ta", 0.396, 0.8701, 0.6638], ["O", 0.6214, 0.5401, 0.784], ["O", 0.5245, 0.6492, 0.712], ["O", 0.3137, 0.1362, 0.6373], ["O", 0.8467, 0.6773, 0.9632], ["B", 0.8383, 0.4159, 0.8961], ["O", 0.4027, 0.7366, 0.8642], ["O", 0.2879, 0.9178, 0.8697], ["O", 0.4963, 0.2276, 0.7155], ["O", 0.8207, 0.5163, 0.7706], ["B", 0.2616, 0.4604, 0.8354], ["Ta", 0.8138, 0.3389, 0.7828], ["B", 0.1098, 0.9574, 0.7746], ["Ta", 0.0453, 0.189, 0.8597], ["O", 0.8954, 0.3457, 0.9101], ["O", 0.183, 0.1534, 0.841], ["O", 0.506, 0.0126, 0.6395], ["O", 0.1785, 0.292, 0.7566], ["O", 0.0086, 0.7519, 0.8693], ["O", 0.4632, 0.4952, 0.9015], ["O", 0.9367, 0.7833, 0.6706], ["Ta", 0.5608, 0.5833, 0.7501], ["O", 0.3335, 0.8776, 0.9226], ["O", 0.7275, 0.4094, 0.9112], ["O", 0.806, 0.1657, 0.9626], ["O", 0.6498, 0.3261, 0.9621], ["O", 0.0083, 0.9806, 0.6401], ["O", 0.9415, 0.4692, 0.9628], ["Ta", 0.3637, 0.8543, 0.8418], ["O", 0.1764, 0.0823, 0.7905], ["O", 0.2906, 0.6799, 0.6396], ["O", 0.6193, 0.9535, 0.7277], ["O", 0.8602, 0.6538, 0.825], ["B", 0.3243, 0.9409, 0.776], ["O", 0.9334, 0.7903, 0.722], ["Ta", 0.1913, 0.4593, 0.767], ["O", 0.1989, 0.336, 0.6418], ["B", 0.8814, 0.8184, 0.7466], ["O", 0.1839, 0.6226, 0.6828], ["O", 0.3384, 0.7177, 0.9583], ["O", 0.9517, 0.9574, 0.8745], ["B", 0.5139, 0.3491, 0.7252], ["O", 0.7287, 0.6369, 0.9196], ["O", 0.454, 0.9712, 0.9634], ["B", 0.666, 0.8371, 0.9309], ["Ta", 0.6412, 0.8327, 0.7042], ["O", 0.827, 0.8897, 0.6931], ["O", 0.7496, 0.1597, 0.8005], ["O", 0.3123, 0.2941, 0.6804], ["B", 0.3219, 0.3558, 0.6536], ["O", 0.8039, 0.9335, 0.9232], ["O", 0.8827, 0.4773, 0.871], ["O", 0.9722, 0.8047, 0.922], ["O", 0.6561, 0.3523, 0.8006], ["B", 0.2462, 0.1652, 0.6929], ["Ta", 0.7484, 0.2606, 0.9387], ["B", 0.2615, 0.2642, 0.7397], ["O", 0.2052, 0.1562, 0.7212], ["B", 0.3786, 0.8503, 0.9483], ["O", 0.0292, 0.0352, 0.9591], ["Ta", 0.3949, 0.0891, 0.9307], ["Ta", 0.122, 0.5849, 0.9479], ["O", 0.9789, 0.4107, 0.6957], ["O", 0.0365, 0.9226, 0.8238], ["O", 0.211, 0.038, 0.681], ["O", 0.631, 0.8107, 0.959], ["O", 0.4316, 0.0122, 0.7568], ["O", 0.4048, 0.3555, 0.741], ["O", 0.1533, 0.3843, 0.8547]]}, "definitions": "The barrier for holes is the channel's valence edge less the insulator's, and that for electrons is the insulator's conduction edge less the channel's. By our own rule, the glass's valence edge passes over one filled level for every 20 anions, which in oxides usually puts it 0.2 to 0.7 eV under the highest, and with nitrogen can put it further. Its conduction edge passes over up to as many empty levels that are spread over fewer than ten atoms.", "run_times": ["r²SCAN and HSE06 on the channel's crystal (4 atoms): 11 s on 16 vCPUs (Intel Xeon).", "melt, quench and vibrations of the glass with PET-MAD, 6 runs (108 atoms): 2,777 to 2,928 s each on 4 vCPUs (AMD EPYC).", "r²SCAN relaxation of the glass in the DFT code, 6 runs (108 atoms): 196 to 463 s each on 16 vCPUs (AMD EPYC).", "levels of the glass in the DFT code, once with HSE06 and twice with dielectric-dependent PBE0, 6 runs (108 atoms): 207 to 938 s each on 16 vCPUs (AMD EPYC).", "melt and quench of the insulator on the channel with PET-MAD, 10 runs (291 atoms): 809 to 2,109 s each on 16 vCPUs (AMD EPYC, Intel Xeon).", "r²SCAN relaxation of the stack in the DFT code, 10 runs (381 atoms): 459 to 954 s each on 16 vCPUs (AMD EPYC, Intel Xeon)."]}